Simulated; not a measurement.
{"formula": "Tl3CrSb2Te6", "space_group": "C2/m", "property": "band gap", "method": {"name": "HSE06, without phonons or spin–orbit coupling", "program": "dft", "known_error": "In our tests on 44 magnetic insulators of 3d metals, HSE06 missed the measured gap, mostly an edge of absorption, by 0.7 eV on average, and was usually too wide."}, "notes": ["The least direct gap is taken within one spin.", "Spin–orbit coupling, which is left out, may narrow or close this gap.", "In our tests on 202 insulators with thallium, it took 0.15 eV off the gap in the median, and up to 1.0.", "HSE06 can open a false gap in a magnetic chalcogenide, pnictide or intermetallic compound of V, Cr, Fe, Co or Ni that is really a metal, or make a real gap far too wide: in one of our tests three times the measured one.", "HSE06 with spin–orbit coupling isn't set up here for magnets.", "Coordinates of k are in the reciprocal axes of the conventional cell.", "The remaining notes are on the crystal's structure and ground state.", "r²SCAN+rVV10 can give a metal moments that are too large, or that the real one lacks, and can choose the wrong order."], "caution": "The crystal's structure or ground state is in some doubt; see the notes after the results.", "structure": {"cell": {"a": 7.451, "b": 12.903, "c": 8.266, "beta": 107.43}, "sites": [["Tl", "2a", 0, 0, 0], ["Tl", "4g", 0, 0.3234, 0], ["Cr", "2d", 0, 0.5, 0.5], ["Sb", "4h", 0, 0.1657, 0.5], ["Te", "4i", 0.2641, 0, 0.7113], ["Te", "8j", 0.2208, 0.3467, 0.7052]], "relaxed_in": "r²SCAN+rVV10", "starting_structure": "a calculated one from the Alexandria database"}, "values": {"band_gap_eV": 0.08, "gap_type": "indirect", "valence_top_at": "zone-boundary point k = (0, 0, 0.5)", "conduction_bottom_at": "zone-boundary point k = (0, 1, 0.5)", "least_direct_gap_eV": 0.51, "least_direct_gap_at": "zone-boundary point k = (0, 0, 0.5)", "band_gap_with_spin_orbit_eV": null}, "ground_state": {"method": "r²SCAN+rVV10", "program": "dft", "energy_above_hull_meV_per_atom": 14, "band_gap_eV": 0.0, "band_gap_with_spin_orbit_eV": 0.0, "magnetic_order": "ferromagnetic", "kind_of_order_is_decided_in_this_method": false}, "notes_on_the_results": {"notes": ["Both edges belong to the majority spin.", "The remaining notes are on the crystal's structure and ground state.", "The magnetic order is undecided, since the lowest states are too close to rank with confidence.", "The gap depends on the order: in r²SCAN+rVV10 and on the same k-points, another state, with opposed spins and no net moment, has a gap of 0.21 eV.", "The ground state's bands, in r²SCAN+rVV10, touch or overlap only slightly, and that functional can close a real gap.", "Spin–orbit coupling takes the ground state's density of states at the Fermi level from 0.03 to 0.05 per eV per atom."]}, "run_times": {"this_property": ["HSE06 single point with band energies, 2 runs (12 atoms, 45 k-points, spin-polarised): 44 s (bands at 5 k-points) and 1.8 min (bands at 13 k-points) on 16 vCPUs.", "HSE06 single point with band energies (12 atoms, 45 k-points, bands at 13 k-points, spin-polarised): 2.1 min on 32 vCPUs (Intel Xeon).", "PBEsol+U single point, 6 runs (12 atoms, 8 k-points, spin-polarised): 10 to 16 s each on 4 vCPUs (Intel Xeon), summing to 86 s.", "PBEsol+U search for the lowest filling of the orbitals (12 atoms, 8 k-points, spin-polarised, light settings): 2.2 min on 4 vCPUs (Intel Xeon).", "Together these used 2.1 vCPU-hours."]}}